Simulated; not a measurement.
{"formula": "MgTiO3", "space_group": "R-3", "property": "the electronic and static permittivities, Born charges and optical vibrations at Γ", "method": {"name": "the dielectric response, starting from the crystal as relaxed in RPBE", "program": "our DFT code", "run_in": "RPBE", "as_run": ["Our DFT code calculated the response to a field and the vibrations at Γ by perturbation theory in RPBE, for the relaxed crystal."], "by_quantity": ["birefringence: RPBE, of the electrons alone, at long wavelengths; in size", "refractive index: RPBE, of the electrons alone, at long wavelengths"], "in_general": "Perturbation theory gives the electronic permittivity and, except in most magnets, the Born charges. Where it can't take the ground state's functional, another stands in. Harmonic vibrations give the ions' part. Against measurements, r²SCAN's electronic permittivity was typically 5% off (HSE06's 2%), at worst 31% high or 66% low, and the top frequency 3%. Across 120 crystals, r²SCAN's static permittivity was typically 4% off below 20, and 21% above. Our DFT code gives the electrons' response and force constants. A repeat uses VASP. Our own scripts take slopes where runs give only forces or Berry phases, impose symmetry and sum rules, find the modes, and apply Gonze and Lee's formulas."}, "notes": ["Our DFT code calculated the response to a field and the vibrations at Γ by perturbation theory in RPBE, for the relaxed crystal."], "values": {"electronic_permittivity": 4.66, "static_permittivity": 21.4, "refractive_index": 2.159, "birefringence": 0.3, "lowest_optical_vibration_at_Γ_in_cm⁻¹": 204, "highest_vibration_at_Γ_without_the_longitudinal_shift_in_cm⁻¹": 678, "highest_vibration_at_Γ_with_the_longitudinal_shift_in_cm⁻¹": 765}, "structure": {"cell": {"a": 5.139, "c": 14.202}, "sites": [["Mg", "6c", 0, 0, 0.1452], ["Ti", "6c", 0, 0, 0.357], ["O", "18f", 0.0153, 0.3716, 0.9203]], "relaxed_in": "RPBE", "starting_structure": "a measured one from the Crystallography Open Database"}, "notes_on_the_results": {"notes": ["Electronic permittivity ε∞, with the ions held: 5.08 in the plane of a and b and 3.82 along c, with a mean of 4.66. Well below the gap and above the vibrations, the mean gives a refractive index of 2.159, and the birefringence is 0.300, with the lower index for a field along c.", "Born charges in e, as means over directions: Mg +2.46 (principal values +2.32, +2.32 and +2.74), Ti +4.58 (principal values +2.78, +5.48 and +5.48), O −2.35 (principal values −3.66, −2.10 and −1.28).", "Static permittivity, with the ions free and the cell held: 25.3 in the plane of a and b and 13.5 along c, with a mean of 21.4. Of the 16.7 that the ions add to the mean, 5.20 comes from the vibration at 234 cm⁻¹ (kinetic energy 50% O, 32% Ti and 19% Mg), 5.20 from that at 290 cm⁻¹ (59% Mg and 32% O) and 2.57 from that at 278 cm⁻¹ (50% O and 49% Mg). The polar vibrations' mean frequency, weighted by what each adds and taken over inverse squares, is 284 cm⁻¹.", "Optical vibrations at Γ, without the longitudinal shift, run from 204 to 678 cm⁻¹, and number 27. The lowest one's kinetic energy is 70% Ti and 27% Mg, and the highest one's 98% O. With the field that a long polar wave brings, the highest frequency in any direction is 765 cm⁻¹, and that vibration's kinetic energy is 67% O and 27% Ti."]}, "run_times": {"this_calculation": ["Our DFT code, RPBE DFPT Γ-point phonons, permittivity and Born charges with their ground state (10 atoms, 98 k-points, 128-point k-mesh for the field's response in a reduced basis): 94 s on 16 vCPUs (Intel Xeon)."]}}